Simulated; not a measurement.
{"series": "Capture at the (+3/+2) level of Ti_In in bixbyite In₂O₃, alone and with a neighbouring defect", "what_changes": "the neighbour", "about": "These values are gathered from the members' own records, and the series may have further members that aren't given here. A pair of members is compared in the methods that have both. The methods disagree on it if two put it in opposite orders, each by more than any stated margin, and it's otherwise too close to tell if one is within that margin. Signs are counted likewise. A percentage is null where the mean size is within the margin. Agreement between methods doesn't show that they're right.", "quantities": [{"quantity": "the level above the valence band, in eV", "methods_and_checks": ["DFT, in supercells of 120 to 224 sites, with the screened hybrid HSE06, r²SCAN with 1/ε∞ of exact exchange (DD-r²SCAN), the middle-range hybrid HISS and plain r²SCAN. Each has its own band edges and its own curves, along the line between the two charges' minima. A small v is a vacancy. HSE06's levels passed their lab check, missing 55 measured ones, mostly in Si, Ge and GaN, by 0.13 eV on average (10% of the gap), while HISS's and r²SCAN's failed it. HSE06's differences within a host missed by 0.14 eV, nearly their own mean size, its only three in oxides were about 0.4 eV too shallow, and no gate oxide or silicon nitride was checked."], "members": [{"member": "N_O–Ti_In", "note": "It lies on site 2 of In's 2 kinds (6 O at a mean 2.19 Å in the crystal).", "HSE06": 1.11, "DD-r²SCAN": 1.62, "HISS": 1.67, "r²SCAN": 0.31}, {"member": "Si_In–Ti_In", "note": "It lies on site 2 of In's 2 kinds (6 O at a mean 2.19 Å in the crystal) and site 2 of In's 2 kinds (6 O at a mean 2.19 Å in the crystal). Its own record has further notes. It's outside the gap in r²SCAN. The search for starts, in HSE06 or r²SCAN, met a state well under its own lowest Si_In–Ti_In(+3), at this charge or another, in which the host had rearranged further or another defect had formed. That state wasn't taken as a start.", "HSE06": 0.25, "DD-r²SCAN": 0.81, "HISS": 0.75, "r²SCAN": -0.34}], "agreement": {"margin": 0.03, "all methods": {"on_each_member's_sign": {"agree": 1, "disagree": 1}, "on_each_pair's_order": {"agree": 1, "disagree": 0}}, "DD-r²SCAN against HSE06": {"on_each_member's_sign": {"agree": 2, "disagree": 0}, "on_each_pair's_order": {"agree": 1, "disagree": 0}, "mean_difference": 0.535, "mean_absolute_difference_as_percent_of_the_mean_size": 78.7, "mean_absolute_difference_in_changes_between_members_as_percent_of_their_mean_size": 5.8}, "HISS against HSE06": {"on_each_member's_sign": {"agree": 2, "disagree": 0}, "on_each_pair's_order": {"agree": 1, "disagree": 0}, "mean_difference": 0.53, "mean_absolute_difference_as_percent_of_the_mean_size": 77.9, "mean_absolute_difference_in_changes_between_members_as_percent_of_their_mean_size": 7.0}, "r²SCAN against HSE06": {"on_each_member's_sign": {"agree": 1, "disagree": 1}, "on_each_pair's_order": {"agree": 1, "disagree": 0}, "mean_difference": -0.695, "mean_absolute_difference_as_percent_of_the_mean_size": 102.2, "mean_absolute_difference_in_changes_between_members_as_percent_of_their_mean_size": 24.4}}}, {"quantity": "the mean of the two charges' relaxation energies, in eV", "methods_and_checks": ["DFT, in supercells of 120 to 224 sites, with the screened hybrid HSE06, r²SCAN with 1/ε∞ of exact exchange (DD-r²SCAN), the middle-range hybrid HISS and plain r²SCAN. Each has its own band edges and its own curves, along the line between the two charges' minima. A small v is a vacancy. These missed their lab check: 20 in HSE06, mostly in GaN, were too large by 0.17 eV on average (53% of their mean), as an offset and not a factor, though changes within a host were good to 28%."], "members": [{"member": "N_O–Ti_In", "note": "It lies on site 2 of In's 2 kinds (6 O at a mean 2.19 Å in the crystal). r²SCAN's rests on an extended curve.", "HSE06": 1.2, "DD-r²SCAN": 1.27, "HISS": 1.34, "r²SCAN": 1.03}, {"member": "Si_In–Ti_In", "note": "It lies on site 2 of In's 2 kinds (6 O at a mean 2.19 Å in the crystal) and site 2 of In's 2 kinds (6 O at a mean 2.19 Å in the crystal). Its own record has further notes. HSE06's and r²SCAN's rest on an extended curve.", "HSE06": 1.09, "DD-r²SCAN": 1.17, "HISS": 1.27}]}, {"quantity": "the classical barrier to capturing an electron, in eV, where the level is in the gap and the curves give one under 2.5", "methods_and_checks": ["DFT, in supercells of 120 to 224 sites, with the screened hybrid HSE06, r²SCAN with 1/ε∞ of exact exchange (DD-r²SCAN), the middle-range hybrid HISS and plain r²SCAN. Each has its own band edges and its own curves, along the line between the two charges' minima. A small v is a vacancy. These missed their lab check: half of 16 in HSE06 were 0.12 to 2.3 eV where the measured activation energy is under 0.09, so a high one doesn't show that the real capture is slow."], "members": [{"member": "N_O–Ti_In", "note": "It lies on site 2 of In's 2 kinds (6 O at a mean 2.19 Å in the crystal). r²SCAN's rests on an extended curve.", "HSE06": 0.02, "DD-r²SCAN": 0.08, "HISS": 0.06, "r²SCAN": 0.02}, {"member": "Si_In–Ti_In", "note": "It lies on site 2 of In's 2 kinds (6 O at a mean 2.19 Å in the crystal) and site 2 of In's 2 kinds (6 O at a mean 2.19 Å in the crystal). Its own record has further notes."}]}, {"quantity": "the classical barrier to capturing a hole, in eV, where the level is in the gap and the curves give one under 2.5", "methods_and_checks": ["DFT, in supercells of 120 to 224 sites, with the screened hybrid HSE06, r²SCAN with 1/ε∞ of exact exchange (DD-r²SCAN), the middle-range hybrid HISS and plain r²SCAN. Each has its own band edges and its own curves, along the line between the two charges' minima. A small v is a vacancy. These missed their lab check: half of 16 in HSE06 were 0.12 to 2.3 eV where the measured activation energy is under 0.09, so a high one doesn't show that the real capture is slow."], "members": [{"member": "N_O–Ti_In", "note": "It lies on site 2 of In's 2 kinds (6 O at a mean 2.19 Å in the crystal).", "HSE06": 0.0, "DD-r²SCAN": 0.03, "HISS": 0.02}, {"member": "Si_In–Ti_In", "note": "It lies on site 2 of In's 2 kinds (6 O at a mean 2.19 Å in the crystal) and site 2 of In's 2 kinds (6 O at a mean 2.19 Å in the crystal). Its own record has further notes.", "DD-r²SCAN": 0.02, "HISS": 0.05}]}]}